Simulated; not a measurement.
{"formula": "Nb3Ir2Pd", "space_group": "P4/mmm", "property": "plasma frequency and Fermi velocity", "method": {"name": "r²SCAN", "program": "The DFT code and BoltzTraP2 26.3.1", "known_error": "In our tests on 28 metals, its plasma frequencies missed the measured ones by 13% in the median and were mostly too high, most of all in the magnets Fe and FeSn, at 1.7 and 2.6 times the measured."}, "notes": ["BoltzTraP2 interpolated the bands from 207 irreducible k-points. The sums over the Fermi surface are at 300 K, without spin–orbit coupling. The plasma frequency is Drude's, unscreened. All electrons are taken to have one mean free path λ, which isn't calculated. Correlations that make electrons heavier are left out."], "structure": {"cell": {"a": 2.839, "c": 11.879}, "sites": [["Nb", "1a", 0, 0, 0], ["Nb", "2g", 0, 0, 0.3263], ["Ir", "2h", 0.5, 0.5, 0.1666], ["Pd", "1d", 0.5, 0.5, 0.5]], "relaxed_in": "r²SCAN", "starting_structure": "a calculated one from the Alexandria database"}, "values": {"plasma_frequency_eV": 6.2, "rms_fermi_velocity_1e5_m_per_s": 5.39, "resistivity_times_mean_free_path_1e-16_ohm_m2": 7.42, "lowest_plasma_frequency_eV": 4.76, "highest_plasma_frequency_eV": 6.81, "resistivity_times_mean_free_path_along_best_axis_1e-16_ohm_m2": 6.21, "resistivity_times_mean_free_path_along_worst_axis_1e-16_ohm_m2": 12.2}, "ground_state": {"method": "r²SCAN", "program": "dft", "energy_above_hull_meV_per_atom": 32, "magnetic_order": "none"}, "notes_on_the_results": {"notes": ["The plasma frequency is 6.81 eV in the ab plane and 4.76 along c, with a root mean square of 6.20. On their own k-mesh, these sums have 0.81 states per eV and atom at the Fermi level.", "The resistivity times λ is 6.21 × 10⁻¹⁶ Ω m² in the ab plane and 12.2 along c, with a harmonic mean of 7.42."]}, "run_times": {"this_property": ["r²SCAN single point with band energies, 3 runs (6 atoms, 484 k-points): from 10 s (bands at 90 k-points) to 19 s (bands at 320 k-points) on 4 vCPUs (AMD EPYC), summing to 42 s.", "BoltzTraP2, band interpolation and Boltzmann transport, 2 runs (6 atoms, 9 bands): 9 s (90 irreducible k-points) and 10 s (207 irreducible k-points) on 4 vCPUs (AMD EPYC).", "Together these used 4.1 vCPU-minutes."]}}